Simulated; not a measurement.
{"formula": "Ti4Pt3Cu4", "space_group": "Immm", "property": "relaxed structure and formation energy", "method": {"name": "r²SCAN", "program": "dft", "known_error": "On alloys and other crystals with few anions or none in our tests, it missed measured formation enthalpies by 0.05 eV per atom and volumes by 1.5% on average. Its competing phases and elements may have used any of our builds. Put on one zero, their energies agreed within 0.13 meV per atom in nine of ten, but about one magnetic run in fifty ended in another state."}, "notes": ["A learned potential took the relaxation's first steps, and DFT finished it. No distortion of lower symmetry was looked for, except any that an order of spins or orbitals brings, so the crystal may be unstable against one.", "The values with spin–orbit coupling rest on a further run, with no atom moved and the spins started along c. All the others leave it out.", "The hull is built from a list of measured and predicted phases of these elements, in the same method. Most of those were relaxed by a learned potential and then loosely by DFT, which in a few left the potential's cell as it was.", "In our tests the cohesive energies of 22 transition metals missed by 0.4 eV per atom on average, and a compound carries its elements' errors in proportion.", "The states at the Fermi level are averaged over about 0.1 eV.", "A label such as Ti1 counts that element's sites, in the structure's order.", "The formation energy is relative to ω-Ti (lower in r²SCAN than its usual form), fcc Pt and fcc Cu.", "Our list of phases has no other structure of this formula, so none was compared."], "caution": "Some of these results are doubtful; see the notes after them.", "structure": {"cell": {"a": 2.792, "b": 3.726, "c": 29.869}, "sites": [["Ti", "4i", 0, 0, 0.1833], ["Ti", "4i", 0, 0, 0.4511], ["Pt", "2a", 0, 0, 0], ["Pt", "4i", 0, 0, 0.3615], ["Cu", "4i", 0, 0, 0.0927], ["Cu", "4i", 0, 0, 0.2692]], "relaxed_in": "r²SCAN", "before_relaxation": {"source": "a calculated one from the Alexandria database", "space_group": "Immm", "cell": {"a": 2.796, "b": 3.762, "c": 30.206}, "sites": [["Ti", "4i", 0, 0, 0.1831], ["Ti", "4i", 0, 0, 0.451], ["Pt", "2a", 0, 0, 0], ["Pt", "4i", 0, 0, 0.3616], ["Cu", "4i", 0, 0, 0.0926], ["Cu", "4i", 0, 0, 0.2695]]}}, "values": {"formation_energy_eV_per_atom": -0.566, "energy_above_hull_meV_per_atom": 31, "cohesive_energy_eV_per_atom": 5.23, "band_gap_eV": 0.0, "states_at_fermi_level_per_eV_per_atom": 0.55, "unenhanced_sommerfeld_coefficient_mJ_per_K2_per_mol_of_atoms": 1.3, "density_g_per_cm3": 11.02, "volume_Å3_per_atom": 14.12, "magnetic_order": "antiferromagnetic", "kind_of_order_is_decided_in_this_method": false, "net_moment_μB_per_formula_unit": 0.0, "formation_energy_with_spin_orbit_eV_per_atom": -0.561, "band_gap_with_spin_orbit_eV": 0.0, "states_at_fermi_level_with_spin_orbit_per_eV_per_atom": 0.56, "dimensions_of_bonding": 3, "is_polar": false, "nearest_neighbours_Å": {"Ti–Cu": 2.57, "Ti–Pt": 2.68}, "neighbours": {"Ti1": "6 Cu (1 at 2.57, 1 at 2.71 and 4 at 2.73 Å), 4 Pt at 2.69 Å and 2 Ti at 2.79 Å [cuboctahedron]", "Ti2": "4 Cu at 2.67 Å, 5 Pt (1 at 2.68 and 4 at 2.75 Å) and 3 Ti (2 at 2.79 and 1 at 2.92 Å) [cuboctahedron]", "Pt1": "8 Ti at 2.75 Å, 2 Cu at 2.77 Å and 2 Pt at 2.79 Å [cuboctahedron]", "Pt2": "5 Ti (1 at 2.68 and 4 at 2.69 Å), 5 Cu (4 at 2.70 and 1 at 2.76 Å) and 2 Pt at 2.79 Å [cuboctahedron]", "Cu1": "5 Ti (4 at 2.67 and 1 at 2.71 Å), 5 Pt (4 at 2.70 and 1 at 2.77 Å) and 2 Cu at 2.79 Å [cuboctahedron]", "Cu2": "5 Ti (1 at 2.57 and 4 at 2.73 Å), 6 Cu (4 at 2.60 and 2 at 2.79 Å) and 1 Pt at 2.76 Å [cuboctahedron]"}, "lowest_mixture_of_other_formulas": [{"formula": "TiPtCu", "space_group": "I4mm", "share_of_atoms": 0.595, "formation_energy_eV_per_atom": -0.682, "structure_is_by_analogy": true}, {"formula": "TiCu4", "space_group": "Pnma", "share_of_atoms": 0.207, "formation_energy_eV_per_atom": -0.091, "structure_is_from": "the Materials Project"}, {"formula": "Ti5Pt3", "space_group": "P-4m2", "share_of_atoms": 0.198, "formation_energy_eV_per_atom": -0.866, "structure_is_by_analogy": true}], "energy_above_that_mixture_meV_per_atom": 31}, "notes_on_the_results": {"notes": ["The magnetic order is undecided, since the lowest states are too close to rank with confidence. DFT often gives a metal weak moments that the real one lacks, so this one's may not be real."]}, "run_times": {"relaxation_and_ground_state": ["The learned potential PET-MAD, first guess at the structure, which DFT may not use (11 atoms): 10 s on 4 vCPUs (Intel Xeon).", "r²SCAN single point, 9 runs (11 atoms): from 13 s (240 k-points, light settings) to 37 s (240 k-points, spin-polarised, light settings) on 4 vCPUs (AMD EPYC), summing to 4.4 min.", "r²SCAN single point, 9 runs (spin-polarised): from 12 s (11 atoms, 392 k-points, light settings) to 4.5 min (22 atoms, 150 k-points, light settings) on 16 vCPUs (AMD EPYC), summing to 7.6 min.", "r²SCAN relaxation (11 atoms, 256 k-points, spin-polarised, 5 steps): 25 s on 16 vCPUs (AMD EPYC).", "r²SCAN single point, 4 runs (22 atoms, spin-polarised, light settings): from 57 s to 2.1 min (both of those: 120 k-points) on 16 vCPUs (AMD EPYC), summing to 6.3 min.", "r²SCAN single point with band energies (22 atoms, 324 k-points, bands at 170 k-points, spin-polarised): 1.7 min on 16 vCPUs (AMD EPYC).", "r²SCAN single point with density of states (22 atoms, 88 k-points, 704-point k-mesh for the density of states, spin-polarised): 53 s on 16 vCPUs (AMD EPYC).", "r²SCAN+SOC single point with density of states (22 atoms, 88 k-points, 704-point k-mesh for the density of states): 3.1 min on 16 vCPUs (AMD EPYC).", "Together these used 5.6 vCPU-hours."]}}